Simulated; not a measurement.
{"formula": "CaBeSbH", "space_group": "P3m1", "property": "relaxed structure and formation energy", "method": {"name": "r²SCAN", "program": "dft", "known_error": "On compounds other than oxides and halides in our tests, it missed measured formation enthalpies by 0.06 eV per atom and volumes by 1.6% on average. Its competing phases and elements may have used any of our builds. Put on one zero, their energies agreed within 0.13 meV per atom in nine of ten, but about one magnetic run in fifty ended in another state."}, "notes": ["A learned potential took the relaxation's first steps, and DFT finished it. No distortion of lower symmetry was looked for, except any that an order of spins or orbitals brings, so the crystal may be unstable against one.", "The values with spin–orbit coupling rest on a further run, with no atom moved. All the others leave it out.", "The hull is built from a list of measured and predicted phases of these elements, in the same method. Most of those were relaxed by a learned potential and then loosely by DFT, which in a few left the potential's cell as it was.", "The formation energy leaves out zero-point energy, which matters with so much hydrogen.", "The formation energy is relative to fcc Ca, hcp Be, rhombohedral Sb and H₂ molecules.", "Our list of phases has no other structure of this formula, so none was compared.", "The gap in r²SCAN is typically 20 to 30% too narrow, by our tests.", "With spin–orbit coupling a gap in r²SCAN is usually too narrow, so it needn't be nearer the real one than the gap without."], "values": {"formation_energy_eV_per_atom": -0.674, "energy_above_hull_meV_per_atom": 0, "cohesive_energy_eV_per_atom": 3.37, "band_gap_eV": 1.61, "gap_is_direct": false, "least_direct_gap_eV": 2.06, "density_g_per_cm3": 4.12, "volume_Å3_per_atom": 17.32, "magnetic_order": "none", "formation_energy_with_spin_orbit_eV_per_atom": -0.674, "band_gap_with_spin_orbit_eV": 1.42, "least_direct_gap_with_spin_orbit_eV": 1.87, "dimensions_of_bonding": 3, "is_polar": true, "nearest_neighbours_Å": {"Be–H": 1.45, "Ca–H": 2.4, "Be–Sb": 2.47}, "neighbours": {"Ca": "3 H at 2.40 Å, 3 Be at 2.98 Å and 6 Sb (3 at 3.27 and 3 at 3.43 Å)", "Be": "1 H at 1.45 Å and 3 Sb at 2.47 Å [BeHSb₃ tetrahedron, angles 106 to 113°]", "Sb": "3 Be at 2.47 Å and 6 Ca (3 at 3.27 and 3 at 3.43 Å)", "H": "1 Be at 1.45 Å and 3 Ca at 2.40 Å"}, "lowest_mixture_of_other_formulas": [{"formula": "Ca2BeSb2", "space_group": "Ibam", "share_of_atoms": 0.469, "formation_energy_eV_per_atom": -0.88, "structure_is_by_analogy": true}, {"formula": "CaBeH4", "space_group": "P2_1/c", "share_of_atoms": 0.375, "formation_energy_eV_per_atom": -0.46, "structure_is_from": "Alexandria"}, {"formula": "BeSb2", "space_group": "C2/c", "share_of_atoms": 0.094, "formation_energy_eV_per_atom": -0.01, "structure_is_by_analogy": true}, {"formula": "Be", "share_of_atoms": 0.062}], "energy_above_that_mixture_meV_per_atom": -89}, "structure": {"cell": {"a": 4.119, "c": 4.714}, "sites": [["Ca", "1a", 0, 0, 0], ["Be", "1b", "1/3", "2/3", 0.382], ["Sb", "1c", "2/3", "1/3", 0.5245], ["H", "1b", "1/3", "2/3", 0.0745]], "relaxed_in": "r²SCAN", "before_relaxation": {"source": "a calculated one, made by putting other elements into a structure from the Materials Project or the Crystallography Open Database and relaxing it with the learned potential PET-OMat", "space_group": "P3m1", "cell": {"a": 4.129, "c": 4.731}, "sites": [["Ca", "1a", 0, 0, 0], ["Be", "1b", "1/3", "2/3", 0.3764], ["Sb", "1c", "2/3", "1/3", 0.5212], ["H", "1b", "1/3", "2/3", 0.0672]]}}, "notes_on_the_results": {"notes": ["Through its 3 H, Ca shares corners with 6 Ca (Ca–H–Ca 118°). That count leaves out Be and Sb.", "The relaxed crystal is itself among the listed phases, one from our own calculations.", "No moments survive from a start with parallel spins.", "The band gap is indirect, from A to M. The least direct gap lies at A."]}, "run_times": {"relaxation_and_ground_state": ["r²SCAN single point, 3 runs (4 atoms): from 3 s (5×5×5 k-mesh) to 8 s (648 k-points) on 4 vCPUs (Intel Xeon), summing to 15 s.", "r²SCAN relaxation (4 atoms, 144 k-points, 4 steps): 6 s on 4 vCPUs (Intel Xeon Platinum 8488C).", "r²SCAN single point with band energies, 4 runs (4 atoms, 144 k-points): from 3 s (bands at 22 k-points) to 5 s (bands at 5 k-points) on 4 vCPUs, summing to 17 s.", "r²SCAN+SOC single point with band energies, 2 runs (4 atoms, 5×5×5 k-mesh): 4 s (with a search for the band edges over many further k-points) and 6 s (bands at 10 k-points) on 4 vCPUs.", "Together these used 3.2 vCPU-minutes."]}}